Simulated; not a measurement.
{"formula": "IrV3O9", "space_group": "C2/c", "property": "phonon spectrum", "method": {"name": "harmonic phonons by finite displacements in r²SCAN+U", "program": "Our DFT code for the forces and phonopy 4.13 for the dynamical matrices, with our own scripts for the force constants, their interpolation and the sums", "known_error": "In our tests of r²SCAN, 11 of 136 crystals with a measured structure had an imaginary mode, and in 7 crystals whose lowest mode was at 20i to 73i cm⁻¹, VASP's lay within 9 cm⁻¹ of it. Those tests had phonopy's usual interpolation, and not this one, which hasn't been tested against measurement. It's least sure for the softest sound waves, which it can make too stiff or too soft, above all in layers, chains or molecules."}, "notes": ["The LO–TO splitting is from Born charges and ε∞ found by perturbation theory in our DFT code with r²SCAN+U.", "The optical frequencies at Γ are without the shift of the longitudinal modes.", "The zone's boundary is listed only where a wave doubles the cell.", "A negative frequency is an imaginary one.", "Wavevectors q are in the reciprocal axes of the conventional cell.", "The values leave out spin–orbit coupling.", "The remaining notes are on the crystal's structure and ground state.", "In our tests on oxides, the gap in r²SCAN with a U missed measured ones by 0.5 eV on average, and was about as often too wide as too narrow."], "caution": "Some of these results are doubtful; see the notes after them.", "structure": {"cell": {"a": 14.066, "b": 6.984, "c": 10.05, "beta": 125.99}, "sites": [["Ir", "4c", 0.25, 0.25, 0], ["V", "4e", 0, 0.4751, 0.25], ["V", "8f", 0.1223, 0.1002, 0.1815], ["O", "4a", 0, 0, 0], ["O", "8f", 0.0734, 0.3271, 0.1958], ["O", "8f", 0.1023, 0.3916, 0.9099], ["O", "8f", 0.1619, 0.0391, 0.8421], ["O", "8f", 0.2319, 0.1254, 0.1618]], "relaxed_in": "r²SCAN+U (U = 1 eV on V)", "starting_structure": "a calculated one from the Alexandria database"}, "values": {"has_imaginary_modes": null, "highest_frequency_cm-1": 981, "optical_frequencies_at_gamma_cm-1": [42, 72, 82, 92, 106, 108, 125, 138, 146, 153, 153, 154, 160, 167, 171, 187, 187, 189, 194, 220, 222, 229, 239, 240, 247, 263, 266, 275, 278, 279, 289, 289, 303, 307, 314, 317, 321, 339, 341, 343, 359, 378, 380, 382, 392, 398, 413, 419, 432, 435, 438, 471, 488, 493, 514, 543, 564, 679, 737, 771, 796, 811, 851, 865, 870, 871, 910, 917, 919, 922, 923, 935, 949, 954, 966], "highest_longitudinal_frequency_at_gamma_cm-1": 976, "frequencies_at_zone_boundary_cm-1": {"q = (1, 0, 0)": [23, 51, 63, 68, 69, 77, 80, 85, 92, 114, 114, 121, 136, 140, 149, 162, 170, 176, 187, 195, 201, 213, 216, 216, 220, 237, 241, 248, 253, 274, 275, 285, 289, 302, 305, 308, 314, 315, 315, 318, 341, 342, 355, 360, 373, 375, 380, 395, 415, 417, 418, 428, 431, 438, 466, 472, 506, 517, 540, 558, 677, 754, 786, 796, 850, 856, 869, 889, 903, 909, 909, 914, 925, 929, 941, 954, 970, 981], "q = (1/2, 1/2, 1/2)": [24, 44, 54, 64, 72, 77, 82, 93, 94, 104, 120, 129, 138, 152, 152, 158, 167, 177, 187, 205, 208, 212, 216, 226, 226, 227, 245, 256, 258, 260, 265, 278, 288, 291, 298, 306, 307, 310, 323, 331, 332, 343, 347, 358, 362, 386, 389, 401, 409, 415, 417, 428, 433, 435, 467, 476, 506, 509, 557, 557, 701, 708, 778, 807, 855, 869, 873, 877, 895, 906, 911, 919, 921, 931, 938, 952, 963, 973], "q = (1/2, 1/2, 0)": [26, 40, 52, 59, 71, 74, 94, 94, 94, 107, 112, 126, 135, 146, 153, 156, 172, 183, 193, 195, 204, 214, 219, 221, 225, 236, 237, 245, 255, 268, 273, 288, 291, 291, 297, 308, 308, 320, 320, 323, 331, 334, 351, 368, 371, 373, 382, 400, 414, 417, 418, 429, 433, 434, 469, 475, 499, 514, 556, 558, 678, 752, 759, 815, 820, 849, 879, 894, 896, 908, 917, 924, 929, 936, 946, 947, 959, 964], "q = (1, 0, 1/2)": [43, 43, 68, 68, 79, 79, 98, 98, 108, 108, 122, 122, 127, 127, 156, 156, 172, 172, 186, 186, 201, 201, 215, 215, 231, 231, 248, 248, 266, 266, 279, 279, 288, 288, 298, 298, 309, 309, 325, 325, 346, 346, 360, 360, 377, 377, 383, 383, 408, 408, 429, 429, 433, 433, 477, 477, 509, 509, 550, 550, 708, 708, 794, 794, 850, 850, 875, 875, 898, 898, 922, 922, 937, 937, 947, 947, 959, 959], "q = (0, 0, 1/2)": [48, 48, 50, 50, 62, 62, 68, 68, 103, 103, 128, 128, 145, 145, 161, 161, 186, 186, 199, 199, 212, 212, 216, 216, 221, 221, 234, 234, 260, 260, 282, 282, 292, 292, 310, 310, 314, 314, 327, 327, 332, 332, 355, 355, 374, 374, 382, 382, 412, 412, 427, 427, 437, 437, 469, 469, 505, 505, 555, 555, 717, 717, 790, 790, 815, 815, 899, 899, 909, 909, 917, 917, 931, 931, 946, 946, 966, 966]}, "dispersion_cm-1": {"(ζ, 0, 0)": {"ζ = 0": [0, 0, 0, 42, 72, 82, 92, 106, 108, 125, 138, 146, 153, 153, 154, 160, 167, 171, 187, 187, 189, 194, 220, 222, 230, 240, 240, 247, 263, 266, 275, 278, 279, 289, 289, 303, 309, 314, 317, 321, 339, 341, 343, 359, 379, 380, 382, 392, 398, 413, 420, 432, 435, 438, 471, 488, 493, 514, 543, 564, 679, 737, 771, 811, 833, 851, 869, 871, 905, 910, 917, 922, 923, 935, 949, 954, 966, 975], "ζ = 1/2*": [36, 42, 46, 51, 59, 90, 95, 96, 97, 109, 133, 133, 138, 140, 146, 158, 178, 179, 185, 190, 198, 205, 213, 221, 230, 234, 238, 251, 254, 268, 276, 282, 288, 291, 294, 301, 313, 317, 322, 323, 341, 344, 355, 360, 372, 376, 383, 388, 407, 414, 419, 432, 433, 439, 469, 479, 499, 516, 542, 561, 677, 756, 761, 811, 831, 856, 870, 886, 902, 906, 917, 919, 926, 932, 943, 954, 966, 979], "ζ = 1": [23, 51, 63, 68, 69, 77, 80, 85, 92, 114, 114, 121, 136, 140, 149, 162, 170, 176, 187, 195, 201, 213, 216, 216, 220, 237, 241, 248, 253, 274, 275, 285, 289, 302, 305, 308, 314, 315, 315, 318, 341, 342, 355, 360, 373, 375, 380, 395, 415, 417, 418, 428, 431, 438, 466, 472, 506, 517, 540, 558, 677, 754, 786, 796, 850, 856, 869, 889, 903, 909, 909, 914, 925, 929, 941, 954, 970, 981]}, "(0, ζ, 0)": {"ζ = 0": [0, 0, 0, 42, 72, 83, 92, 106, 108, 126, 138, 146, 153, 154, 154, 160, 167, 171, 187, 187, 189, 194, 220, 222, 229, 239, 240, 247, 266, 266, 275, 278, 279, 289, 293, 303, 307, 314, 317, 321, 341, 341, 343, 366, 378, 381, 382, 394, 398, 413, 419, 432, 435, 438, 471, 488, 494, 514, 543, 564, 679, 771, 788, 796, 831, 851, 865, 870, 901, 917, 919, 919, 923, 935, 949, 954, 960, 966], "ζ = 1/2*": [17, 36, 46, 67, 71, 77, 81, 97, 98, 108, 114, 125, 128, 139, 153, 159, 175, 189, 190, 201, 206, 208, 218, 224, 226, 236, 240, 251, 258, 266, 269, 285, 286, 292, 297, 299, 314, 319, 322, 329, 329, 331, 354, 360, 369, 379, 385, 402, 413, 415, 416, 430, 431, 435, 470, 473, 500, 514, 555, 557, 678, 752, 761, 826, 829, 848, 873, 888, 902, 915, 916, 921, 923, 932, 936, 954, 961, 966], "ζ = 3/4*": [-13, 41, 43, 72, 78, 86, 87, 101, 105, 113, 115, 117, 127, 130, 140, 158, 164, 179, 184, 198, 200, 210, 217, 225, 230, 239, 243, 250, 257, 272, 272, 282, 291, 293, 298, 306, 314, 319, 321, 324, 333, 347, 351, 362, 370, 375, 379, 400, 414, 416, 418, 429, 432, 435, 468, 471, 502, 517, 547, 558, 676, 758, 761, 819, 847, 869, 871, 876, 900, 910, 913, 918, 925, 925, 939, 955, 968, 970], "ζ = 1": [23, 51, 63, 68, 69, 77, 80, 85, 92, 114, 114, 121, 136, 140, 149, 162, 170, 176, 187, 195, 201, 213, 216, 216, 220, 237, 241, 248, 253, 274, 275, 285, 289, 302, 305, 308, 314, 315, 315, 318, 341, 342, 355, 360, 373, 375, 380, 395, 415, 417, 418, 428, 431, 438, 466, 472, 506, 517, 540, 558, 677, 754, 786, 796, 850, 856, 869, 889, 903, 909, 909, 914, 925, 929, 941, 954, 970, 981]}, "(0, 0, ζ)": {"ζ = 0": [0, 0, 0, 42, 72, 82, 92, 106, 108, 125, 138, 146, 153, 153, 154, 160, 167, 171, 187, 187, 189, 194, 220, 222, 229, 240, 242, 247, 263, 266, 277, 278, 279, 289, 289, 303, 309, 314, 317, 321, 339, 341, 347, 359, 380, 380, 382, 392, 398, 413, 419, 433, 435, 438, 471, 488, 493, 514, 543, 564, 708, 737, 771, 799, 811, 851, 870, 871, 910, 915, 917, 922, 923, 935, 949, 954, 960, 966], "ζ = 1/4*": [23, 31, 40, 50, 50, 78, 85, 94, 104, 112, 133, 140, 142, 153, 162, 170, 171, 172, 188, 189, 202, 207, 219, 221, 227, 231, 238, 246, 255, 266, 274, 285, 287, 289, 298, 300, 315, 319, 321, 324, 334, 342, 347, 359, 374, 379, 382, 385, 405, 415, 421, 431, 434, 439, 469, 478, 499, 511, 548, 562, 709, 731, 776, 798, 811, 832, 883, 886, 910, 913, 917, 920, 925, 935, 948, 949, 964, 966], "ζ = 1/2": [48, 48, 50, 50, 62, 62, 68, 68, 103, 103, 128, 128, 145, 145, 161, 161, 186, 186, 199, 199, 212, 212, 216, 216, 221, 221, 234, 234, 260, 260, 282, 282, 292, 292, 310, 310, 314, 314, 327, 327, 332, 332, 355, 355, 374, 374, 382, 382, 412, 412, 427, 427, 437, 437, 469, 469, 505, 505, 555, 555, 717, 717, 790, 790, 815, 815, 899, 899, 909, 909, 917, 917, 931, 931, 946, 946, 966, 966]}}, "density_of_states": {"bin_width_cm-1": 50, "percent_of_modes": [3, 7, 7, 8, 9, 9, 9, 7, 8, 3, 3, 2, 0, 1, 1, 2, 3, 4, 8, 4], "percent_imaginary": "<0.1"}, "mean_frequency_cm-1": null, "zero_point_energy_meV_per_atom": null, "vibrational_entropy_J_per_K_mol_atoms": null, "isochoric_heat_capacity_J_per_K_mol_atoms": null}, "ground_state": {"method": "r²SCAN+U", "program": "our DFT code", "energy_above_hull_meV_per_atom": 17, "magnetic_order": "none"}, "notes_on_the_results": {"notes": ["The force constants are from frozen waves at 6 distinct wavevectors, on a superlattice that is at least 13 Å across. One more wave was calculated, where the interpolation was imaginary.", "For the interpolation, each force constant, apart from the dipoles' part, which is summed by Ewald's method, is shared among its pair's periodic images, with weights that fall as the seventh power of their distance, and the shares are then adjusted to meet Born and Huang's conditions of rotational invariance and zero stress. That leaves the modes at the superlattice's own wavevectors as they were calculated.", "Calculated apart, the lowest mode is 6i cm⁻¹ at q = (0, 2/3, 0), where the interpolation gives 11i.", "It isn't settled whether any mode is imaginary. The lowest calculated mode is 6i cm⁻¹ at q = (0, 2/3, 0). That mode's stiffness is within the calculation's noise of zero. It has 62% of its kinetic energy on O, 22% on V and 16% on Ir. O moves furthest.", "The sums over the modes don't count as values, since they need every mode to be real, which is in doubt. With every imaginary mode taken as a real one of the same size, the sums over the zone give a mean frequency of 409 cm⁻¹, a zero-point energy of 76.1 meV per atom, and at 298 K an entropy of 19.7 and a heat capacity of 17.9 J/(K·mol of atoms). The lowest gap in the spectrum runs from 439 to 466 cm⁻¹.", "The dispersion's lines are in the reciprocal axes of the conventional cell, and run from Γ up to the wave that doubles the primitive cell. A point with * is interpolated, which is least sure for the lowest branches, and can make a real mode imaginary, or an imaginary one real. At ζ = 0 the longitudinal modes have their shift for that direction. A mode with * that lies below the lowest calculated one may be the interpolation's own error. Here the interpolation may well make the lowest modes too soft."]}, "run_times": {"this_property": ["Our DFT code, r²SCAN+U single point, 233 runs: from 14 s (26 atoms, 144 k-points) to 4.4 min (52 atoms, 72 k-points) on 16 vCPUs, summing to 5.0 h.", "Our DFT code, r²SCAN+U DFPT permittivity and Born charges with their ground state (26 atoms, 60 k-points, 96-point k-mesh for the field's response in a reduced basis): 3.6 min on one H100 GPU.", "phonopy, phonon spectrum and thermal properties from given force constants (26 atoms): 10 s on 4 vCPUs (AMD EPYC).", "phonopy, phonon spectrum and thermal properties from given force constants (26 atoms): 1.8 min on 1 vCPU (Intel Xeon).", "phonopy, phonon density of states from given force constants (26 atoms): 33 s on 1 vCPU (Intel Xeon).", "phonopy, phonon dispersion from given force constants (26 atoms): 1 s on 1 vCPU (Intel Xeon).", "Together these used 81 vCPU-hours and 3.6 min of an H100."]}}